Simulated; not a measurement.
{"series": "Wet etching by H₂O₂, keeping its O–O bond, with 3 further water molecules: Si(OSiH₃)–OSiH₃, with OH or F on the centre", "what_changes": "the number of F groups on the centre", "about": "These values are gathered from the members' own records, and the series may have further members that aren't given here. A pair of members is compared in the methods that have both. The methods disagree on it if two put it in opposite orders, each by more than any stated margin, and it's otherwise too close to tell if one is within that margin. Signs are counted likewise. A percentage is null where the mean size is within the margin. Agreement between methods doesn't show that they're right.", "quantities": [{"quantity": "the free-energy barrier at 25 °C, in kJ/mol, as the largest rise from the separate reactants, their complex or an intermediate", "methods_and_checks": ["Each cluster is a free molecule, whose name gives the bond that breaks after a dash, or as atoms 1 and 2 of its SMILES, and one step's rate isn't a film's etch rate. The functionals' values are def2-TZVPD single points by PySCF 2.15.1, in SMD water unless another continuum is named, on B3LYP-D4's structures, which a learned potential proposed, and with B3LYP-D4's vibrations. Any CCSD(T) is Psi4 1.11's DLPNO, with MP2's correction to the basis limit and ωB97M-V's solvation. The separate reactants are the cluster alone, and the etchant with its waters, each at 1 mol/L but for water, which is pure. Every method's barrier is along the path whose top is the lowest found by ωB97M-V, though it may start from a minimum beside that path, and every method's highest free energy is on that same path, which needn't be the lowest by the other methods. These calculations missed their check against measurements. ωB97M-V's barriers are 13 kJ/mol (17%) off on average for molecules in water, and order 49 of 53 clearly different pairs rightly, but its differences are about as far off as the measured ones are large. Against films' etch rates it's 27 kJ/mol (30%) off for Si, Ge and their compounds, and 44 (54%) too low for metals' oxides. It orders only 24 of 35 clear pairs of films rightly, and wrongly makes nitride faster than silica in dilute HF, and Ge slower than Si in H₂O₂."], "members": [{"member": "Si(OSiH₃)(OH)₂–OSiH₃", "note": "Associative.", "ωB97M-V": 82.2, "PBE0-D3(BJ)": 86.3, "r²SCAN-D4": 77.5, "LC-ωPBE-D3(BJ)": 87.7, "CCSD(T)": 92.3, "ωB97M-V in C-PCM": 84.8}, {"member": "Si(OSiH₃)F₂–OSiH₃", "note": "Associative.", "ωB97M-V": 72.7, "PBE0-D3(BJ)": 77.8, "r²SCAN-D4": 69.0, "LC-ωPBE-D3(BJ)": 79.3, "ωB97M-V in C-PCM": 75.5}], "agreement": {"margin": 4.0, "all methods": {"on_each_member's_sign": {"agree": 2, "disagree": 0}, "on_each_pair's_order": {"agree": 1, "disagree": 0}}, "PBE0-D3(BJ) against ωB97M-V": {"on_each_member's_sign": {"agree": 2, "disagree": 0}, "on_each_pair's_order": {"agree": 1, "disagree": 0}, "mean_difference": 4.6, "mean_absolute_difference_as_percent_of_the_mean_size": 5.9, "mean_absolute_difference_in_changes_between_members_as_percent_of_their_mean_size": 10.5}, "r²SCAN-D4 against ωB97M-V": {"on_each_member's_sign": {"agree": 2, "disagree": 0}, "on_each_pair's_order": {"agree": 1, "disagree": 0}, "mean_difference": -4.2, "mean_absolute_difference_as_percent_of_the_mean_size": 5.4, "mean_absolute_difference_in_changes_between_members_as_percent_of_their_mean_size": 10.5}, "LC-ωPBE-D3(BJ) against ωB97M-V": {"on_each_member's_sign": {"agree": 2, "disagree": 0}, "on_each_pair's_order": {"agree": 1, "disagree": 0}, "mean_difference": 6.05, "mean_absolute_difference_as_percent_of_the_mean_size": 7.8, "mean_absolute_difference_in_changes_between_members_as_percent_of_their_mean_size": 11.6}, "ωB97M-V in C-PCM against ωB97M-V": {"on_each_member's_sign": {"agree": 2, "disagree": 0}, "on_each_pair's_order": {"agree": 1, "disagree": 0}, "mean_difference": 2.7, "mean_absolute_difference_as_percent_of_the_mean_size": 3.5, "mean_absolute_difference_in_changes_between_members_as_percent_of_their_mean_size": 2.1}}}, {"quantity": "the path's highest free energy above the separate reactants at 25 °C, in kJ/mol", "methods_and_checks": ["Each cluster is a free molecule, whose name gives the bond that breaks after a dash, or as atoms 1 and 2 of its SMILES, and one step's rate isn't a film's etch rate. The functionals' values are def2-TZVPD single points by PySCF 2.15.1, in SMD water unless another continuum is named, on B3LYP-D4's structures, which a learned potential proposed, and with B3LYP-D4's vibrations. Any CCSD(T) is Psi4 1.11's DLPNO, with MP2's correction to the basis limit and ωB97M-V's solvation. The separate reactants are the cluster alone, and the etchant with its waters, each at 1 mol/L but for water, which is pure. Every method's barrier is along the path whose top is the lowest found by ωB97M-V, though it may start from a minimum beside that path, and every method's highest free energy is on that same path, which needn't be the lowest by the other methods. These calculations missed their check against measurements. ωB97M-V's barriers are 13 kJ/mol (17%) off on average for molecules in water, and order 49 of 53 clearly different pairs rightly, but its differences are about as far off as the measured ones are large. Against films' etch rates it's 27 kJ/mol (30%) off for Si, Ge and their compounds, and 44 (54%) too low for metals' oxides. It orders only 24 of 35 clear pairs of films rightly, and wrongly makes nitride faster than silica in dilute HF, and Ge slower than Si in H₂O₂."], "members": [{"member": "Si(OSiH₃)(OH)₂–OSiH₃", "ωB97M-V": 82.2, "PBE0-D3(BJ)": 86.3, "r²SCAN-D4": 77.5, "LC-ωPBE-D3(BJ)": 87.7, "CCSD(T)": 92.3, "ωB97M-V in C-PCM": 84.8}, {"member": "Si(OSiH₃)F₂–OSiH₃", "ωB97M-V": 72.7, "PBE0-D3(BJ)": 77.8, "r²SCAN-D4": 69.0, "LC-ωPBE-D3(BJ)": 79.3, "ωB97M-V in C-PCM": 75.5}], "agreement": {"margin": 4.0, "all methods": {"on_each_member's_sign": {"agree": 2, "disagree": 0}, "on_each_pair's_order": {"agree": 1, "disagree": 0}}, "PBE0-D3(BJ) against ωB97M-V": {"on_each_member's_sign": {"agree": 2, "disagree": 0}, "on_each_pair's_order": {"agree": 1, "disagree": 0}, "mean_difference": 4.6, "mean_absolute_difference_as_percent_of_the_mean_size": 5.9, "mean_absolute_difference_in_changes_between_members_as_percent_of_their_mean_size": 10.5}, "r²SCAN-D4 against ωB97M-V": {"on_each_member's_sign": {"agree": 2, "disagree": 0}, "on_each_pair's_order": {"agree": 1, "disagree": 0}, "mean_difference": -4.2, "mean_absolute_difference_as_percent_of_the_mean_size": 5.4, "mean_absolute_difference_in_changes_between_members_as_percent_of_their_mean_size": 10.5}, "LC-ωPBE-D3(BJ) against ωB97M-V": {"on_each_member's_sign": {"agree": 2, "disagree": 0}, "on_each_pair's_order": {"agree": 1, "disagree": 0}, "mean_difference": 6.05, "mean_absolute_difference_as_percent_of_the_mean_size": 7.8, "mean_absolute_difference_in_changes_between_members_as_percent_of_their_mean_size": 11.6}, "ωB97M-V in C-PCM against ωB97M-V": {"on_each_member's_sign": {"agree": 2, "disagree": 0}, "on_each_pair's_order": {"agree": 1, "disagree": 0}, "mean_difference": 2.7, "mean_absolute_difference_as_percent_of_the_mean_size": 3.5, "mean_absolute_difference_in_changes_between_members_as_percent_of_their_mean_size": 2.1}}}, {"quantity": "the free energy of the whole reaction with the neutral reagent, between separate molecules with no explicit water at 25 °C, in kJ/mol", "methods_and_checks": ["Each cluster is a free molecule, whose name gives the bond that breaks after a dash, or as atoms 1 and 2 of its SMILES, and one step's rate isn't a film's etch rate. The functionals' values are def2-TZVPD single points by PySCF 2.15.1, in SMD water unless another continuum is named, on B3LYP-D4's structures, which a learned potential proposed, and with B3LYP-D4's vibrations. Any CCSD(T) is Psi4 1.11's DLPNO, with MP2's correction to the basis limit and ωB97M-V's solvation. The separate reactants are the cluster alone, and the etchant with its waters, each at 1 mol/L but for water, which is pure.", "Against eight measured equilibria, ωB97M-V's net reactions are 28 kJ/mol (109%) too favourable for the four in which HF replaces a borate's OH, and 6 (47%) off on average for the rest."], "members": [{"member": "Si(OSiH₃)(OH)₂–OSiH₃", "ωB97M-V": 30.9, "PBE0-D3(BJ)": 33.4, "r²SCAN-D4": 28.0, "LC-ωPBE-D3(BJ)": 36.0, "CCSD(T)": 32.2, "ωB97M-V in C-PCM": 30.8}, {"member": "Si(OSiH₃)F₂–OSiH₃", "ωB97M-V": 41.7, "PBE0-D3(BJ)": 44.4, "r²SCAN-D4": 38.9, "LC-ωPBE-D3(BJ)": 47.5, "CCSD(T)": 42.9, "ωB97M-V in C-PCM": 41.8}], "agreement": {"margin": 4.0, "all methods": {"on_each_member's_sign": {"agree": 2, "disagree": 0}, "on_each_pair's_order": {"agree": 1, "disagree": 0}}, "PBE0-D3(BJ) against ωB97M-V": {"on_each_member's_sign": {"agree": 2, "disagree": 0}, "on_each_pair's_order": {"agree": 1, "disagree": 0}, "mean_difference": 2.6, "mean_absolute_difference_as_percent_of_the_mean_size": 7.2, "mean_absolute_difference_in_changes_between_members_as_percent_of_their_mean_size": 1.9}, "r²SCAN-D4 against ωB97M-V": {"on_each_member's_sign": {"agree": 2, "disagree": 0}, "on_each_pair's_order": {"agree": 1, "disagree": 0}, "mean_difference": -2.85, "mean_absolute_difference_as_percent_of_the_mean_size": 7.9, "mean_absolute_difference_in_changes_between_members_as_percent_of_their_mean_size": 0.9}, "LC-ωPBE-D3(BJ) against ωB97M-V": {"on_each_member's_sign": {"agree": 2, "disagree": 0}, "on_each_pair's_order": {"agree": 1, "disagree": 0}, "mean_difference": 5.45, "mean_absolute_difference_as_percent_of_the_mean_size": 15.0, "mean_absolute_difference_in_changes_between_members_as_percent_of_their_mean_size": 6.5}, "CCSD(T) against ωB97M-V": {"on_each_member's_sign": {"agree": 2, "disagree": 0}, "on_each_pair's_order": {"agree": 1, "disagree": 0}, "mean_difference": 1.25, "mean_absolute_difference_as_percent_of_the_mean_size": 3.4, "mean_absolute_difference_in_changes_between_members_as_percent_of_their_mean_size": 0.9}, "ωB97M-V in C-PCM against ωB97M-V": {"on_each_member's_sign": {"agree": 2, "disagree": 0}, "on_each_pair's_order": {"agree": 1, "disagree": 0}, "mean_difference": 0.0, "mean_absolute_difference_as_percent_of_the_mean_size": 0.3, "mean_absolute_difference_in_changes_between_members_as_percent_of_their_mean_size": 1.9}}}]}